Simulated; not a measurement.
{"formula": "Cu2MgSiTe4", "space_group": "I-42m", "property": "refractive index and optical absorption", "method": {"name": "r²SCAN+rVV10 by independent particles, moved to HSE06's gap, without excitons, local fields, phonons or spin–orbit coupling", "program": "dft", "known_error": "In our tests on 54 crystals with direct gaps over 1.2 eV, it missed the refractive index measured below the gap by 3% on average, while Abbe numbers were about a quarter too high, and absorption near the edge was often only half the measured."}, "notes": ["The onsets share the error of HSE06's gap. In our tests on 80 compounds of Cu or Ag, HSE06 missed the measured gap by 0.35 eV on average, and was usually too narrow.", "The remaining notes are on the crystal's structure and ground state.", "r²SCAN+rVV10 puts Cu's and Ag's filled d levels too high, so such a compound's gap is typically 0.6 to 1.1 eV too narrow, and can close.", "With spin–orbit coupling a gap in r²SCAN+rVV10 is usually too narrow, so it needn't be nearer the real one than the gap without."], "caution": "Some of these results are doubtful; see the notes after them.", "values": {"refractive_index_at_long_wavelengths": 2.94, "electronic_permittivity": 8.64, "refractive_index_at_589_nm": 3.61, "refractive_index_at_589_nm_by_polarisation": {"across c": 3.51, "along c": 3.78}, "birefringence_at_long_wavelengths": 0.13, "birefringence_at_589_nm": 0.27, "abbe_number": null, "onset_of_direct_absorption_at_1_per_μm_eV": 1.69, "onset_above_band_gap_eV": 0.13, "onset_of_direct_absorption_at_10_per_μm_eV": 2.18, "direct_absorption_at_589_nm_per_μm": 7.0, "efficiency_of_an_ideal_solar_cell_0.5_μm_thick_by_direct_absorption_percent": 26.1}, "structure": {"cell": {"a": 6.111, "c": 11.739}, "sites": [["Cu", "4d", 0, 0.5, 0.25], ["Mg", "2a", 0, 0, 0], ["Si", "2b", 0, 0, 0.5], ["Te", "8i", 0.2321, 0.2321, 0.3667]], "relaxed_in": "r²SCAN+rVV10", "starting_structure": "a calculated one, made by putting other elements into a structure from the Materials Project or the Crystallography Open Database and relaxing it with the learned potential PET-OMat"}, "ground_state": {"method": "r²SCAN+rVV10", "program": "dft", "energy_above_hull_meV_per_atom": 23, "magnetic_order": "none"}, "notes_on_the_results": {"notes": ["Every transition is moved up by 0.54 eV, which makes the least direct gap 1.65 eV, as in HSE06. The band gap in HSE06 is 1.56 eV, and without phonons nothing is absorbed between the two.", "The transition across r²SCAN+rVV10's least direct gap, at Γ, is allowed: its Kane energy 2|p|²/m is 5.4 eV, as a mean over polarisations (4.5 across c and 7.3 along c). That is summed over the 3 transitions within about 0.03 eV of the lowest.", "Up to 9 eV, the mean ε₂, smoothed, has peaks of 5.7 at 2.5 eV, 11 at 3.6 eV, 11 at 4.8 eV and 10 at 6.1 eV.", "Light of 589 nm lies above the direct gap, so the index there is the real part of a complex one, which we haven't tested and which can change fast with the wavelength. The mean index doesn't rise from 656 nm to 486, where it is 3.46 and 3.23, so it has no Abbe number.", "Sunlight (AM1.5G) offers 26.8 mA/cm² above the band gap of 1.56 eV, of which a film 500 nm thick on a mirror, with no reflection at its front, absorbs 22.5. With only the radiative loss of a perfect absorber with that gap, a film's efficiency would be 26.1%.", "Spin–orbit coupling, which is left out, narrows the least direct gap by 0.23 eV, and may move the onsets by as much. The absorption at 589 nm could then be much stronger."]}, "run_times": {"this_property": ["HSE06 single point with band energies (8 atoms, 75 k-points, bands at 4 k-points): 59 s on 16 vCPUs (AMD EPYC).", "r²SCAN+rVV10 single point with independent-particle optics, 2 runs (8 atoms, 75 k-points): 36 s (1 k-point for the optics, 13 empty bands) and 2.2 min (40 empty bands) on 4 vCPUs.", "Together these used 27 vCPU-minutes."]}}